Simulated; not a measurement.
{"formula": "GaAsO4", "space_group": "C222_1", "property": "Seebeck coefficient against doping and temperature", "of": {"carriers": "electrons"}, "method": {"name": "Boltzmann equation at a constant relaxation time, on r²SCAN's bands with spin–orbit coupling", "program": "The DFT code and BoltzTraP2 26.3.1", "known_error": "In our only tests with gaps over 1 eV in r²SCAN, on three oxides and TiCoSb, whose gaps reach 2.2 eV, it fell short of all 14 measured coefficients, typically by a third."}, "notes": ["BoltzTraP2 interpolated the bands from 104 k-points that symmetry leaves distinct, and misses further points near the edges by about 1 meV.", "Each mass is that of one parabolic band with as many electrons and the same conductivity or Seebeck coefficient.", "The values without an axis are for grains of all orientations side by side.", "While one sign of carrier conducts, the coefficient depends on how the relaxation time changes with energy, and not on its length. The second set of values has scattering in proportion to the density of states, which in doped crystals missed measurements by more, nearly always falling short, and sometimes had the wrong sign.", "The highest power factor is sought among the dopings of 10¹⁷ to 10²¹ per cm³ that give the coefficient the carriers' own sign, and leave the Fermi level within 0.5 eV of the gap.", "Doping only moves the Fermi level in the static crystal's bands, which is crude at 10²¹ per cm³. Phonon drag and polarons are left out, and whether the crystal can be so doped or so heated isn't calculated.", "The remaining notes are on the crystal's structure and ground state.", "A real form can lie above another if it is made at high pressure or temperature. DFT can also misrank two forms, as r²SCAN puts rutile above anatase, and hcp Co above bcc.", "The gap in r²SCAN is typically 20 to 30% too narrow, by our tests."], "caution": "Some of these results are doubtful; see the notes after them.", "values": {"net_doping_per_cm3": [1e+18, 1e+19, 1e+20, 1e+21], "seebeck_coefficient_microvolt_per_K": {"300 K": [-394, -205, -64, null], "600 K": [-485, -290, -118, null], "900 K": [-538, -342, -159, null]}, "seebeck_coefficient_with_scattering_by_density_of_states_microvolt_per_K": {"300 K": [-345, -162, -41, null], "600 K": [-436, -242, -82, null], "900 K": [-488, -292, -116, null]}, "seebeck_coefficient_by_axis_microvolt_per_K": {"a": {"300 K": [-394, -204, -64, null], "600 K": [-485, -290, -118, null], "900 K": [-538, -342, -159, null]}, "b": {"300 K": [-394, -204, -64, null], "600 K": [-485, -289, -118, null], "900 K": [-538, -342, -159, null]}, "c": {"300 K": [-395, -205, -65, null], "600 K": [-485, -290, -118, null], "900 K": [-539, -342, -160, null]}}, "conductivity_over_relaxation_time_1e18_per_ohm_m_s": {"300 K": [0.06, 0.59, 5.7, null], "600 K": [0.058, 0.58, 5.6, null], "900 K": [0.056, 0.56, 5.4, null]}, "conductivity_over_relaxation_time_by_axis_1e18_per_ohm_m_s": {"a": {"300 K": [0.061, 0.6, 5.7, null], "600 K": [0.059, 0.59, 5.6, null], "900 K": [0.057, 0.57, 5.5, null]}, "b": {"300 K": [0.06, 0.6, 5.7, null], "600 K": [0.058, 0.58, 5.6, null], "900 K": [0.057, 0.56, 5.5, null]}, "c": {"300 K": [0.058, 0.58, 5.5, null], "600 K": [0.056, 0.56, 5.4, null], "900 K": [0.055, 0.55, 5.3, null]}}, "fermi_level_above_the_conduction_band_bottom_eV": {"300 K": [-0.05, 0.02, 0.16, null], "600 K": [-0.16, -0.04, 0.15, null], "900 K": [-0.29, -0.11, 0.12, null]}, "conductivity_mass_in_electron_masses": {"300 K": [0.47, 0.47, 0.5, null], "600 K": [0.49, 0.49, 0.51, null], "900 K": [0.5, 0.5, 0.52, null]}, "seebeck_mass_in_electron_masses": {"300 K": [0.46, 0.46, 0.47, null], "600 K": [0.47, 0.47, 0.48, null], "900 K": [0.47, 0.47, 0.48, null]}, "highest_power_factor_over_relaxation_time_1e10_W_per_m_K2_s": {"300 K": 2.8, "600 K": 7.8, "900 K": 14}, "doping_at_that_power_factor_per_cm3": {"300 K": 3e+19, "600 K": 8e+19, "900 K": 1e+20}, "seebeck_coefficient_at_that_power_factor_microvolt_per_K": {"300 K": -130, "600 K": -135, "900 K": -136}, "gap_of_these_bands_eV": 4.16}, "structure": {"cell": {"a": 7.045, "b": 7.067, "c": 7.144}, "sites": [["Ga", "4a", 0.1755, 0, 0], ["As", "4b", 0, 0.3291, 0.25], ["O", "8c", 0.0215, 0.2025, 0.0515], ["O", "8c", 0.1922, 0.4671, 0.282]], "relaxed_in": "r²SCAN", "starting_structure": "a calculated one from the Materials Project"}, "ground_state": {"method": "r²SCAN", "program": "dft", "energy_above_hull_meV_per_atom": 13, "magnetic_order": "none"}, "notes_on_the_results": {"notes": ["The bands have a gap of 4.16 eV, against a gap of 4.16 eV without spin–orbit coupling.", "Within 0.3 eV of their bottom, the conduction bands have minima at Γ (one valley).", "A null Seebeck coefficient at one doping is where the Fermi level would lie over 0.5 eV beyond the gap, which wasn't calculated.", "The remaining notes are on the crystal's structure and ground state.", "The crystal lies 13 meV per atom above another structure of this formula, a measured one (COD 1518033) in space group P3_121."]}, "run_times": {"this_property": ["r²SCAN+SOC single point with band energies, 3 runs (12 atoms, 72 k-points): from 12 s (bands at 27 k-points) to 21 s (bands at 50 k-points) on 16 vCPUs (AMD EPYC), summing to 52 s.", "BoltzTraP2, band interpolation and Boltzmann transport (12 atoms, 26 bands, 104 irreducible k-points): 7 s on 4 vCPUs (AMD EPYC).", "BoltzTraP2, band interpolation and search for valleys (12 atoms, 26 bands, 104 irreducible k-points): 3 s on 4 vCPUs (AMD EPYC).", "Together these used 15 vCPU-minutes."]}}